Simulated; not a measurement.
{"material": "amorphous Ti₀.₆Zn₀.₄O₁.₆ on GaN", "family": "amorphous insulators on GaN and silicon carbide", "design": {"channel": "GaN", "host": "Ti", "guest": "Zn", "share": 0.4, "nitrogen": 0}, "what": "one cell of amorphous Ti₀.₆Zn₀.₄O₁.₆", "formula": "Ti27Zn18O72", "method": "Quenched from the melt with the learned potential PET-MAD, which also gave the vibrations, and relaxed with its cell in r²SCAN (our DFT code). The gap with vibrations is from one snapshot, so its difference from the gap at rest is noisy. A gap is at Γ. It passes over one filled level for every 20 anions, and up to as many empty ones that are spread over fewer than ten atoms. The optical permittivity is from r²SCAN in VASP.", "check_against_measurements": {"summary": "Barriers for holes were compared with 18 photoemission values from three groups, mostly of simple oxides on GaN. A change of insulator within one group's values was 0.63 eV off, against 1.03 eV for predicting no change, but among the metal oxides alone it was hardly better than predicting no change. Barriers for electrons failed the same check (1.6 eV off, no better than no change), and oxynitrides, the interface's own dipole and the other properties are unchecked.", "properties": {"barrier for holes": {"bar": "missed, with an error in a change of 0.63 eV, where 0.5 was allowed and predicting no change gives 1.03", "least_change_taken_as_resolved": "0.65 eV"}}, "failed": {"barrier for electrons": "an error in a change of 1.63 eV, against a bar of 0.50 and 1.60 for predicting no change"}}, "caveats": ["The hybrid's gaps of these glasses can miss those of real films by about 2 eV either way. Silica's is 9.9 eV against a measured 8.9 (Afanas'ev and Stesmans, 2000), and MgO's barriers on GaN are 2.3 eV for holes and 0.1 for electrons, against a measured 1.2 and 2.8 (Supardan and colleagues, 2019)."], "caution": "Some of these results are doubtful; see the notes after them.", "quench_ps": 15.6, "partly_crystallised": false, "density_g_cm3": 4.189, "optical_permittivity_zz": 4.616, "gap_ev": {"r2scan": 3.21, "hse06": 4.463, "dielectric_dependent_pbe0": 4.903, "dielectric_dependent_pbe0_with_vibrations": 4.705}, "cations": {"Ti": {"anions_around": 5.63, "median_bond_angstrom": 1.93}, "Zn": {"anions_around": 4.111, "median_bond_angstrom": 1.978}}, "largest_force_left_ev_angstrom": 0.046, "structure_from_learned_potential": {"lattice_angstrom": [[11.275, 0.0, 0.0], [0.0, 11.275, 0.0], [0.0, 0.0, 11.275]], "sites_fractional": [["O", 0.4979, 0.2759, 0.7122], ["O", 0.8206, 0.8794, 0.2699], ["O", 0.7041, 0.1584, 0.562], ["O", 0.4653, 0.329, 0.4615], ["Ti", 0.4795, 0.0291, 0.3343], ["O", 0.479, 0.7183, 0.5633], ["O", 0.3192, 0.4413, 0.6401], ["Ti", 0.3953, 0.2328, 0.9754], ["Zn", 0.3384, 0.1943, 0.7382], ["Ti", 0.6329, 0.6606, 0.5799], ["O", 0.132, 0.9439, 0.8893], ["Ti", 0.672, 0.972, 0.5561], ["Ti", 0.7184, 0.7734, 0.3508], ["O", 0.2723, 0.765, 0.048], ["Ti", 0.8724, 0.5234, 0.0447], ["O", 0.5365, 0.3437, 0.9643], ["Ti", 0.3059, 0.3484, 0.5101], ["Zn", 0.1347, 0.1137, 0.8911], ["Ti", 0.1747, 0.6073, 0.0613], ["Ti", 0.0165, 0.4808, 0.5685], ["O", 0.5069, 0.4689, 0.1686], ["O", 0.4592, 0.9221, 0.1848], ["O", 0.8115, 0.4817, 0.2229], ["O", 0.9352, 0.1917, 0.5933], ["Ti", 0.851, 0.5107, 0.3706], ["Zn", 0.0243, 0.6434, 0.8117], ["O", 0.7944, 0.1404, 0.1385], ["O", 0.026, 0.4848, 0.3744], ["O", 0.4695, 0.5436, 0.38], ["O", 0.3513, 0.7236, 0.3076], ["O", 0.7263, 0.6785, 0.7047], ["Ti", 0.0804, 0.7575, 0.5335], ["O", 0.7043, 0.349, 0.3942], ["Zn", 0.8533, 0.8196, 0.707], ["Zn", 0.1674, 0.5787, 0.3191], ["O", 0.4826, 0.5642, 0.8604], ["Zn", 0.7447, 0.6359, 0.8628], ["Ti", 0.1272, 0.86, 0.0235], ["O", 0.2007, 0.6516, 0.4721], ["O", 0.9744, 0.8909, 0.0941], ["O", 0.5975, 0.7256, 0.247], ["O", 0.3606, 0.9068, 0.4223], ["O", 0.1466, 0.1954, 0.7448], ["O", 0.4829, 0.6653, 0.0691], ["O", 0.0249, 0.8502, 0.4176], ["Ti", 0.306, 0.0073, 0.5516], ["Zn", 0.8226, 0.1183, 0.7115], ["O", 0.8976, 0.5537, 0.8911], ["O", 0.2651, 0.1228, 0.0025], ["O", 0.87, 0.6856, 0.1021], ["O", 0.8552, 0.3484, 0.0462], ["O", 0.972, 0.6321, 0.541], ["Zn", 0.99, 0.0141, 0.425], ["Ti", 0.948, 0.7639, 0.2174], ["Zn", 0.4719, 0.4497, 0.7291], ["O", 0.1201, 0.3455, 0.531], ["Zn", 0.5405, 0.2092, 0.5627], ["O", 0.4883, 0.8394, 0.9333], ["O", 0.3442, 0.0118, 0.709], ["O", 0.7124, 0.7999, 0.5145], ["O", 0.8715, 0.4126, 0.537], ["Ti", 0.5466, 0.4995, 0.0093], ["Ti", 0.7382, 0.0371, 0.2632], ["O", 0.6958, 0.5893, 0.4345], ["Ti", 0.8497, 0.1841, 0.9795], ["O", 0.2576, 0.5587, 0.9323], ["O", 0.3694, 0.2541, 0.1348], ["O", 0.8235, 0.968, 0.6306], ["O", 0.586, 0.4948, 0.6034], ["O", 0.0866, 0.1584, 0.404], ["O", 0.6331, 0.9331, 0.3718], ["O", 0.8201, 0.7949, 0.8767], ["O", 0.1272, 0.2514, 0.1931], ["O", 0.4856, 0.1163, 0.9003], ["Ti", 0.1027, 0.1811, 0.5942], ["Ti", 0.345, 0.7493, 0.4785], ["Ti", 0.244, 0.1297, 0.1668], ["Zn", 0.4802, 0.9635, 0.8135], ["O", 0.8654, 0.6758, 0.3347], ["O", 0.2772, 0.547, 0.1825], ["Ti", 0.461, 0.6212, 0.237], ["Zn", 0.1887, 0.8673, 0.7478], ["O", 0.1366, 0.0226, 0.5714], ["Ti", 0.3783, 0.6965, 0.9142], ["O", 0.0778, 0.7162, 0.9599], ["Ti", 0.8233, 0.249, 0.4765], ["O", 0.078, 0.5029, 0.7201], ["O", 0.309, 0.7554, 0.7946], ["O", 0.2882, 0.1908, 0.5567], ["Ti", 0.083, 0.3062, 0.3485], ["Zn", 0.0456, 0.3303, 0.0636], ["O", 0.6879, 0.9061, 0.0819], ["Ti", 0.8327, 0.8872, 0.0024], ["O", 0.5916, 0.9487, 0.6822], ["O", 0.7696, 0.2191, 0.8376], ["Zn", 0.3561, 0.3928, 0.2241], ["O", 0.6978, 0.5438, 0.9989], ["O", 0.3375, 0.1012, 0.2968], ["O", 0.3082, 0.3168, 0.8687], ["O", 0.2473, 0.3833, 0.3572], ["Zn", 0.6034, 0.2333, 0.84], ["O", 0.8502, 0.025, 0.9278], ["O", 0.5973, 0.1221, 0.2708], ["O", 0.099, 0.7079, 0.2057], ["Ti", 0.5818, 0.4479, 0.4473], ["O", 0.2411, 0.8342, 0.5812], ["Zn", 0.2963, 0.8542, 0.2152], ["Ti", 0.5458, 0.83, 0.0891], ["O", 0.0462, 0.4975, 0.0742], ["O", 0.0087, 0.1997, 0.9631], ["O", 0.8327, 0.0896, 0.3842], ["Zn", 0.2229, 0.4479, 0.7935], ["O", 0.0304, 0.7842, 0.6981], ["O", 0.9146, 0.2969, 0.3385], ["O", 0.1873, 0.9691, 0.1566], ["O", 0.4816, 0.0635, 0.4987], ["Zn", 0.7926, 0.3051, 0.2096]]}, "structure_after_r2scan": {"lattice_angstrom": [[11.228, 0.024, -0.008], [0.024, 11.274, -0.165], [-0.008, -0.165, 11.342]], "sites_fractional": [["O", 0.5012, 0.2753, 0.7123], ["O", 0.819, 0.8802, 0.2681], ["O", 0.7046, 0.1544, 0.5585], ["O", 0.465, 0.3287, 0.4655], ["Ti", 0.4773, 0.0294, 0.3365], ["O", 0.4774, 0.7218, 0.556], ["O", 0.3188, 0.4434, 0.6419], ["Ti", 0.3954, 0.2336, 0.9738], ["Zn", 0.3409, 0.1939, 0.738], ["Ti", 0.6313, 0.6628, 0.5799], ["O", 0.1299, 0.9421, 0.8912], ["Ti", 0.6732, 0.9706, 0.5592], ["Ti", 0.7166, 0.7775, 0.3512], ["O", 0.2729, 0.7638, 0.0501], ["Ti", 0.8739, 0.521, 0.0429], ["O", 0.5365, 0.3432, 0.961], ["Ti", 0.3045, 0.3486, 0.5118], ["Zn", 0.1351, 0.1124, 0.8878], ["Ti", 0.1757, 0.6065, 0.061], ["Ti", 0.0158, 0.4833, 0.5664], ["O", 0.5063, 0.4695, 0.1602], ["O", 0.4569, 0.9199, 0.189], ["O", 0.8109, 0.4825, 0.2283], ["O", 0.9332, 0.1979, 0.5914], ["Ti", 0.8531, 0.5207, 0.3734], ["Zn", 0.0229, 0.646, 0.8136], ["O", 0.791, 0.1414, 0.1415], ["O", 0.0283, 0.4843, 0.3736], ["O", 0.4719, 0.5362, 0.3708], ["O", 0.3523, 0.7211, 0.3079], ["O", 0.7222, 0.6838, 0.7073], ["Ti", 0.0773, 0.7586, 0.5338], ["O", 0.7007, 0.3411, 0.3937], ["Zn", 0.8532, 0.8226, 0.7123], ["Zn", 0.1682, 0.5767, 0.3167], ["O", 0.4837, 0.5638, 0.8588], ["Zn", 0.7483, 0.6318, 0.8597], ["Ti", 0.1288, 0.861, 0.024], ["O", 0.1985, 0.6532, 0.4711], ["O", 0.976, 0.8889, 0.0979], ["O", 0.5989, 0.725, 0.2476], ["O", 0.3498, 0.909, 0.4188], ["O", 0.138, 0.1969, 0.746], ["O", 0.4844, 0.6665, 0.0678], ["O", 0.0245, 0.8493, 0.4172], ["Ti", 0.3025, 0.008, 0.5529], ["Zn", 0.823, 0.1251, 0.7045], ["O", 0.8998, 0.5474, 0.8906], ["O", 0.2654, 0.1238, 0.9998], ["O", 0.8724, 0.681, 0.1051], ["O", 0.8543, 0.3474, 0.0496], ["O", 0.9682, 0.634, 0.537], ["Zn", 0.9979, 0.0151, 0.4225], ["Ti", 0.9495, 0.7648, 0.2192], ["Zn", 0.474, 0.4484, 0.7267], ["O", 0.1197, 0.3477, 0.5295], ["Zn", 0.5417, 0.2087, 0.5606], ["O", 0.486, 0.8396, 0.9338], ["O", 0.3391, 0.0129, 0.7119], ["O", 0.7123, 0.7994, 0.5156], ["O", 0.8702, 0.4174, 0.5331], ["Ti", 0.5477, 0.4998, 0.0039], ["Ti", 0.7392, 0.0378, 0.2635], ["O", 0.6961, 0.5875, 0.4369], ["Ti", 0.8488, 0.181, 0.9826], ["O", 0.2596, 0.5569, 0.9323], ["O", 0.3741, 0.2531, 0.1341], ["O", 0.8243, 0.9675, 0.634], ["O", 0.5827, 0.4993, 0.6018], ["O", 0.0904, 0.1598, 0.4025], ["O", 0.6347, 0.9346, 0.3762], ["O", 0.8311, 0.7885, 0.8796], ["O", 0.1294, 0.2516, 0.1925], ["O", 0.4862, 0.116, 0.8993], ["Ti", 0.1012, 0.1859, 0.5948], ["Ti", 0.3413, 0.7513, 0.4755], ["Ti", 0.2481, 0.1317, 0.164], ["Zn", 0.4771, 0.961, 0.8142], ["O", 0.8652, 0.6816, 0.3361], ["O", 0.278, 0.545, 0.1807], ["Ti", 0.4634, 0.62, 0.2334], ["Zn", 0.1901, 0.8659, 0.749], ["O", 0.1328, 0.0262, 0.5672], ["Ti", 0.378, 0.695, 0.9139], ["O", 0.0784, 0.7143, 0.9624], ["Ti", 0.8237, 0.2493, 0.4707], ["O", 0.078, 0.508, 0.7171], ["O", 0.3069, 0.7518, 0.7959], ["O", 0.2867, 0.1932, 0.5619], ["Ti", 0.085, 0.3062, 0.3481], ["Zn", 0.0455, 0.3283, 0.0658], ["O", 0.6869, 0.9032, 0.0828], ["Ti", 0.8345, 0.8846, 0.0058], ["O", 0.5901, 0.9517, 0.6835], ["O", 0.7713, 0.214, 0.8404], ["Zn", 0.3603, 0.3933, 0.2264], ["O", 0.6999, 0.5434, 0.9955], ["O", 0.3402, 0.106, 0.2956], ["O", 0.3071, 0.3153, 0.8666], ["O", 0.2505, 0.3838, 0.3585], ["Zn", 0.6048, 0.2301, 0.8389], ["O", 0.8485, 0.0204, 0.9338], ["O", 0.5968, 0.1206, 0.2766], ["O", 0.1015, 0.7085, 0.2084], ["Ti", 0.5815, 0.4461, 0.4462], ["O", 0.2398, 0.8374, 0.5825], ["Zn", 0.2928, 0.8522, 0.2201], ["Ti", 0.5434, 0.8302, 0.0883], ["O", 0.0476, 0.4959, 0.0735], ["O", 0.0079, 0.1938, 0.968], ["O", 0.8376, 0.0893, 0.3826], ["Zn", 0.2217, 0.4484, 0.7926], ["O", 0.0308, 0.7846, 0.6984], ["O", 0.9159, 0.2939, 0.338], ["O", 0.1916, 0.9706, 0.1543], ["O", 0.4736, 0.0627, 0.501], ["Zn", 0.7903, 0.3075, 0.2119]]}, "notes_on_the_results": {"known_limit": "Against 12 measured cases on GaN and SiC, ten of this method's conduction edges were within about 0.8 eV, as often high as low. MgO's was about 3 eV too low, and that of an oxide of Al and Ti 1.5 eV too high. So a change in the barrier for electrons between insulators was no better than predicting none. "}, "run_times": ["r²SCAN and HSE06 on the channel's crystal in our DFT code (4 atoms): 11 s on 16 vCPUs (Intel Xeon).", "melt, quench and vibrations of the glass with PET-MAD, 6 runs (117 atoms): 964 to 1,126 s each on 4 vCPUs (Intel Xeon).", "r²SCAN relaxation of the glass in our DFT code, 6 runs (117 atoms): 205 to 996 s each on 16 vCPUs (AMD EPYC, Intel Xeon).", "levels of the glass in our DFT code, once with HSE06 and twice with dielectric-dependent PBE0, 6 runs (117 atoms): 366 to 647 s each on 16 vCPUs (AMD EPYC, Intel Xeon).", "melt and quench of the insulator on the channel with PET-MAD, 10 runs (294 atoms): 1,125 to 1,702 s each on 16 vCPUs (AMD EPYC).", "r²SCAN relaxation of the stack in our DFT code, 10 runs (384 atoms): 372 to 814 s each on 16 vCPUs (AMD EPYC, Intel Xeon)."]}